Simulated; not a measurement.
{"material": "amorphous SiO₂/largely crystalline HfO₂ with an oxide layer of 50% Ge and 50% Y", "family": "dipole layers between amorphous silica and largely crystalline hafnia", "design": {"dopant": "Y", "codopant": "Ge", "share": 50}, "added_cations_1e14_per_cm2": {"Ge": 3.63, "Y": 3.63}, "method": "Learned potentials made this structure. NEP89 quenched the two films, and PET-MAD relaxed them, and then, with every mass set to 25 u, melted the middle of the stack at 5000 K, held it at 3200 K for 4.5 ps, cooled it to 1400 K in 9 ps and then to 100 K, and relaxed it. r²SCAN at 500 eV (PAW, Γ point, dipole correction) then relaxed it for up to 12 steps, towards 0.12 eV/Å. Atoms tagged 0 stayed where the potentials put them, and those tagged 2 moved as one body. The undoped stacks' and crystalline oxides' values were calculated beforehand in the DFT code, with the same PAW files. A threshold shift is the vacuum step of a blank, which is the same stack with a layer of HfO₂, less this stack's.", "check_against_measurements": "This method missed its check: for six elements, differences between mean shifts were 0.32 V off, where 0.25 was allowed and predicting no change gives 0.44. That supports a large change's direction, and not its size. The other quantities are unchecked. No measured shift was compared for Ge. Measured with Y alone, in other stacks: −0.14 V for 0.1 nm of its oxide, and −0.22 V for 0.7 nm (Zheng et al., IEEE Transactions on Electron Devices, 2022).", "limits": "There is no silicon channel, gate metal or fixed charge, and the layer was put at the interface by hand. The potentials have no explicit long-range electrostatics. PET-MAD's energies favour large dipoles more than r²SCAN's do, so it probably exaggerates differences between layers. The slab's free faces can set its gap. The melt's height is fixed by an assumed volume for each oxide, which the added thickness mostly repeats.", "note": "This is one small glass. Its step scatters from glass to glass by 0.6 to 1.2 V, depending on the layer, so only the mean of many is a prediction. A state's shares are as the DFT code divides it among the atoms, and another division would give other shares.", "zero_of_the_shifts": "The blank only adds HfO₂ to HfO₂, which should shift nothing, yet its vacuum step lies 0.26 ± 0.05 V from that of the stack with no layer, for an unknown cause. So the zero of these shifts is unsure by about that much, and those from the blank were mostly more negative than the measured ones. This layer's mean shift is negative from the blank and positive from the stack with no layer, so the calculation doesn't show which way it moves a threshold.", "threshold_shift_of_all_cells_V": {"mean": -0.162, "standard_error": 0.073, "cells": 127, "mean_from_the_stack_with_no_layer": 0.098}, "r2SCAN": {"vacuum_step_hafnia_less_silica_eV": -0.847, "slab_gap_eV": 3.867, "highest_filled_state_shares": {"Si": 0.0, "O": 0.95, "Hf": 0.05, "Ge": 0.0, "Y": 0.0}, "lowest_empty_state_shares": {"Si": 0.01, "O": 0.55, "Hf": 0.26, "Ge": 0.15, "Y": 0.02}, "threshold_shift_V": -0.681, "largest_force_left_eV_per_angstrom": 0.104, "dopants": {"Ge": {"effective_coordination_number": 3.92, "oxygen_bond_angstrom": 1.759, "share_of_its_oxygens_on_Si": 0.19, "share_of_its_oxygens_on_Hf": 0.69}, "Y": {"effective_coordination_number": 5.39, "oxygen_bond_angstrom": 2.262, "share_of_its_oxygens_on_Si": 0.48, "share_of_its_oxygens_on_Hf": 0.52}}, "Si_O_Si_bridges": 43, "oxygens_on_one_Si": 10, "O_O_bonds": 0}, "structure_from_the_learned_potentials": {"cell_angstrom": [10.5, 10.5, 29.0], "elements": "Si O O O O O O O O O Si O Si O O Si Si Si O O O O Si O O O O O Si O O Si O O O Si Si O O O O O O O O Si O Si O O Si Si Si O Si Si Si Si O O Si O O Si O O O Si O O Si O O O Hf Hf Hf O O Hf Hf O O O O Hf O O O Hf O O Hf O O O Hf O O Hf Hf Hf O Hf O O O O Hf O Hf O O O Hf Hf O O O O Hf O Hf O Hf O O O O Hf O O O O O O O Hf O O O O Hf Hf Ge O Y O O O O Y O O O O O Ge Y O O O Ge Y Ge O", "tags": "1011111110001011000010010010010011111100010010001011111110001100110001112112111111112222111212121212212112212222211121222121221212221121112112221111111111111111111111", "positions_angstrom": [[10.297, 4.853, 13.234], [1.604, 3.578, 8.491], [9.183, 1.499, 9.498], [0.784, 2.285, 10.738], [9.533, 5.284, 11.854], [7.961, 9.721, 9.734], [6.606, 1.469, 13.393], [5.22, 5.136, 10.56], [7.909, 9.951, 12.413], [5.848, 6.997, 8.854], [1.526, 3.075, 6.958], [8.261, 9.441, 5.227], [8.086, 0.891, 13.137], [1.726, 1.472, 6.893], [10.197, 6.007, 14.382], [2.736, 4.775, 13.856], [8.939, 3.014, 5.873], [4.393, 4.19, 6.9], [9.164, 0.213, 7.35], [5.529, 4.785, 5.842], [4.028, 0.892, 12.942], [5.599, 0.946, 6.056], [9.341, 0.075, 5.732], [1.36, 4.557, 12.982], [7.541, 5.536, 7.411], [2.897, 3.779, 6.294], [5.388, 2.812, 11.636], [0.413, 10.182, 5.47], [8.28, 0.438, 8.67], [3.942, 4.802, 12.68], [4.138, 5.215, 8.133], [7.196, 8.347, 5.859], [3.082, 3.494, 10.546], [6.185, 8.308, 11.194], [0.014, 10.277, 11.065], [9.994, 1.324, 10.889], [10.475, 8.792, 11.711], [3.0, 3.675, 14.955], [1.435, 9.415, 7.71], [3.192, 10.084, 5.822], [8.231, 4.339, 5.17], [8.999, 1.765, 12.082], [5.116, 2.912, 7.596], [6.744, 0.899, 8.385], [8.145, 6.45, 9.779], [7.1, 5.345, 5.852], [7.702, 2.66, 6.897], [7.386, 6.855, 8.355], [2.992, 9.399, 10.076], [7.171, 6.848, 5.171], [2.011, 2.606, 9.748], [4.649, 6.086, 9.352], [5.4, 1.327, 12.295], [5.558, 7.475, 14.372], [2.919, 10.185, 8.725], [8.489, 6.465, 11.388], [6.981, 9.667, 11.066], [1.708, 10.411, 6.454], [7.702, 8.119, 7.389], [9.097, 1.572, 5.081], [4.368, 3.962, 11.352], [3.292, 8.35, 12.415], [4.488, 10.1, 8.051], [6.295, 1.896, 7.194], [0.378, 8.946, 13.28], [1.099, 7.865, 10.967], [5.653, 8.899, 5.877], [4.717, 10.113, 6.442], [10.487, 3.394, 6.384], [2.665, 1.212, 9.215], [2.682, 8.116, 10.953], [3.512, 6.889, 10.218], [4.755, 5.977, 23.918], [1.04, 2.642, 20.296], [10.456, 7.897, 14.956], [6.194, 9.48, 22.392], [0.227, 2.342, 18.533], [7.318, 5.449, 15.287], [1.666, 9.498, 20.315], [7.164, 0.937, 19.743], [2.597, 7.745, 19.743], [4.362, 6.313, 16.879], [4.432, 9.297, 16.523], [4.366, 3.814, 18.25], [2.314, 5.979, 23.867], [0.944, 2.479, 22.387], [10.006, 9.479, 23.918], [5.079, 0.73, 22.101], [8.969, 6.019, 19.962], [3.816, 7.574, 15.592], [8.746, 2.14, 19.306], [10.328, 7.729, 22.104], [5.532, 9.391, 18.115], [5.08, 7.728, 22.105], [6.468, 5.834, 20.25], [10.33, 4.23, 22.102], [3.299, 0.511, 20.02], [2.314, 2.479, 23.86], [2.11, 8.12, 17.889], [8.86, 4.228, 23.496], [6.197, 2.479, 22.397], [7.958, 4.102, 19.755], [10.006, 5.978, 23.918], [7.616, 7.577, 19.846], [3.758, 5.94, 19.704], [5.08, 4.228, 22.104], [2.355, 0.727, 21.905], [9.774, 4.228, 18.534], [0.945, 5.98, 22.392], [2.314, 9.483, 23.865], [3.608, 4.226, 23.493], [7.565, 2.482, 23.874], [7.608, 4.224, 21.911], [10.183, 9.295, 16.407], [5.34, 5.531, 18.39], [2.835, 3.997, 19.743], [7.607, 0.734, 21.912], [6.4, 7.554, 18.253], [7.606, 7.729, 21.91], [4.755, 9.478, 23.916], [3.608, 0.727, 23.49], [6.487, 2.691, 20.328], [6.194, 5.978, 22.394], [10.147, 6.384, 17.105], [3.609, 7.727, 23.494], [7.564, 9.482, 23.865], [5.31, 0.758, 18.877], [2.358, 4.23, 21.906], [3.705, 2.399, 20.391], [8.859, 7.728, 23.494], [10.008, 2.477, 23.915], [10.328, 0.728, 22.1], [1.956, 8.637, 15.332], [0.001, 0.309, 18.242], [4.755, 2.476, 23.919], [2.442, 0.919, 18.302], [10.226, 2.577, 16.365], [1.663, 9.9, 17.087], [7.565, 5.98, 23.867], [0.921, 1.502, 13.626], [1.158, 6.07, 19.922], [2.357, 7.728, 21.91], [0.944, 9.479, 22.39], [8.86, 0.728, 23.495], [10.312, 5.954, 18.792], [8.851, 0.923, 14.562], [2.338, 10.414, 13.756], [7.175, 4.562, 18.001], [6.735, 9.443, 20.265], [7.578, 10.339, 17.865], [4.144, 9.072, 19.559], [3.237, 2.586, 16.746], [5.92, 0.396, 11.068], [9.565, 3.646, 14.082], [9.249, 8.378, 18.959], [2.38, 0.724, 15.782], [8.445, 8.063, 14.755], [7.261, 6.874, 14.368], [8.981, 4.619, 16.297], [1.795, 3.585, 18.019], [7.293, 6.345, 12.562], [9.16, 7.902, 11.599], [9.208, 9.687, 17.827], [5.031, 6.967, 12.293], [10.209, 2.054, 14.673], [2.844, 6.292, 14.371]]}, "structure_after_r2SCAN": {"cell_angstrom": [10.5, 10.5, 29.0], "elements": "Si O O O O O O O O O Si O Si O O Si Si Si O O O O Si O O O O O Si O O Si O O O Si Si O O O O O O O O Si O Si O O Si Si Si O Si Si Si Si O O Si O O Si O O O Si O O Si O O O Hf Hf Hf O O Hf Hf O O O O Hf O O O Hf O O Hf O O O Hf O O Hf Hf Hf O Hf O O O O Hf O Hf O O O Hf Hf O O O O Hf O Hf O Hf O O O O Hf O O O O O O O Hf O O O O Hf Hf Ge O Y O O O O Y O O O O O Ge Y O O O Ge Y Ge O", "tags": "1011111110001011000010010010010011111100010010001011111110001100110001112112111111112222111212121212212112212222211121222121221212221121112112221111111111111111111111", "positions_angstrom": [[10.558, 4.817, 13.117], [1.604, 3.578, 8.491], [9.218, 1.477, 9.492], [0.82, 2.304, 10.735], [9.759, 5.273, 11.761], [8.032, 9.688, 9.71], [6.698, 1.418, 13.371], [5.371, 5.035, 10.454], [8.025, 9.887, 12.438], [5.848, 6.997, 8.854], [1.526, 3.075, 6.958], [8.261, 9.441, 5.227], [8.191, 0.843, 13.137], [1.726, 1.472, 6.893], [10.48, 5.949, 14.285], [3.014, 4.721, 13.776], [8.939, 3.014, 5.873], [4.393, 4.19, 6.9], [9.164, 0.213, 7.35], [5.529, 4.785, 5.842], [4.128, 0.953, 12.804], [5.599, 0.946, 6.056], [9.341, 0.075, 5.732], [1.638, 4.579, 12.877], [7.541, 5.536, 7.411], [2.897, 3.779, 6.294], [5.618, 2.717, 11.448], [0.413, 10.182, 5.47], [8.28, 0.438, 8.67], [4.206, 4.663, 12.603], [4.138, 5.215, 8.133], [7.196, 8.347, 5.859], [3.222, 3.394, 10.488], [6.35, 8.184, 11.211], [0.113, 10.246, 11.032], [10.064, 1.288, 10.864], [10.611, 8.755, 11.682], [3.226, 3.586, 14.844], [1.435, 9.415, 7.71], [3.192, 10.084, 5.822], [8.231, 4.339, 5.17], [9.07, 1.713, 12.061], [5.116, 2.912, 7.596], [6.744, 0.899, 8.385], [8.203, 6.429, 9.748], [7.1, 5.345, 5.852], [7.702, 2.66, 6.897], [7.386, 6.855, 8.355], [3.097, 9.294, 10.02], [7.171, 6.848, 5.171], [2.049, 2.588, 9.736], [4.707, 6.031, 9.357], [5.546, 1.281, 12.212], [5.874, 7.447, 14.366], [2.917, 10.137, 8.719], [8.644, 6.426, 11.34], [7.116, 9.559, 11.081], [1.708, 10.411, 6.454], [7.702, 8.119, 7.389], [9.097, 1.572, 5.081], [4.553, 3.85, 11.241], [3.467, 8.32, 12.383], [4.488, 10.1, 8.051], [6.295, 1.896, 7.194], [0.573, 8.868, 13.234], [1.23, 7.818, 10.95], [5.653, 8.899, 5.877], [4.717, 10.113, 6.442], [10.487, 3.394, 6.384], [2.618, 1.148, 9.226], [2.815, 8.043, 10.952], [3.591, 6.763, 10.281], [5.506, 5.942, 23.75], [1.725, 2.623, 20.112], [10.803, 7.816, 14.942], [6.945, 9.445, 22.223], [0.859, 2.337, 18.363], [7.672, 5.393, 15.276], [2.383, 9.435, 20.101], [7.816, 0.921, 19.582], [3.311, 7.686, 19.559], [4.942, 6.218, 16.783], [4.948, 9.262, 16.414], [5.013, 3.756, 18.051], [3.064, 5.944, 23.698], [1.694, 2.444, 22.218], [10.757, 9.444, 23.749], [5.83, 0.695, 21.932], [9.645, 6.023, 19.769], [4.144, 7.516, 15.675], [9.417, 2.128, 19.177], [11.079, 7.694, 21.935], [6.19, 9.35, 17.9], [5.831, 7.693, 21.936], [7.166, 5.8, 20.086], [11.08, 4.195, 21.934], [4.022, 0.465, 19.826], [3.064, 2.445, 23.691], [2.863, 8.007, 17.635], [9.61, 4.193, 23.327], [6.948, 2.444, 22.228], [8.655, 4.081, 19.61], [10.757, 5.944, 23.749], [8.267, 7.559, 19.674], [4.443, 5.873, 19.564], [5.83, 4.193, 21.935], [3.106, 0.692, 21.736], [10.451, 4.235, 18.356], [1.695, 5.945, 22.223], [3.064, 9.448, 23.696], [4.358, 4.192, 23.324], [8.315, 2.447, 23.705], [8.358, 4.19, 21.742], [10.695, 9.366, 16.251], [5.997, 5.466, 18.232], [3.509, 3.922, 19.545], [8.358, 0.699, 21.743], [7.057, 7.52, 18.068], [8.357, 7.694, 21.742], [5.505, 9.443, 23.747], [4.358, 0.692, 23.321], [7.168, 2.677, 20.164], [6.944, 5.943, 22.225], [10.739, 6.412, 16.908], [4.359, 7.692, 23.325], [8.315, 9.447, 23.696], [5.957, 0.696, 18.732], [3.108, 4.196, 21.737], [4.389, 2.354, 20.213], [9.609, 7.693, 23.326], [10.758, 2.443, 23.747], [11.079, 0.693, 21.931], [2.332, 8.582, 15.211], [0.651, 0.294, 18.139], [5.506, 2.441, 23.75], [3.144, 0.847, 18.122], [10.563, 2.525, 16.26], [2.244, 9.863, 16.964], [8.315, 5.945, 23.698], [1.067, 1.323, 13.545], [1.841, 6.061, 19.693], [3.107, 7.694, 21.741], [1.695, 9.444, 22.222], [9.61, 0.694, 23.326], [10.971, 5.957, 18.592], [8.972, 0.941, 14.55], [2.56, 10.316, 13.632], [7.832, 4.494, 17.868], [7.419, 9.419, 20.096], [8.195, 10.382, 17.701], [4.85, 8.984, 19.363], [3.866, 2.49, 16.529], [6.038, 0.263, 11.062], [9.864, 3.589, 13.961], [9.881, 8.391, 18.797], [2.812, 0.677, 15.629], [8.778, 7.978, 14.814], [7.559, 6.824, 14.362], [9.443, 4.612, 16.164], [2.445, 3.496, 17.807], [7.516, 6.271, 12.564], [9.288, 7.882, 11.53], [9.812, 9.729, 17.706], [5.186, 6.875, 12.368], [10.42, 1.974, 14.594], [3.282, 6.222, 14.308]]}, "run_times": ["melt and quench of 2 cells with the learned potential PET-MAD, 64 runs (166 atoms): 2,985 to 5,822 s each on 4 vCPUs (AMD EPYC, Intel Xeon).", "r²SCAN relaxation, 128 runs (166 atoms): 103 to 894 s each on 16 vCPUs (AMD EPYC, Intel Xeon).", "HSE06 single point, 4 runs (166 atoms): 470 to 863 s each on 16 vCPUs (AMD EPYC, Intel Xeon)."]}